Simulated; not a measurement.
{"subject": "A step of wet etching: the Si–Cl bond of Si(SiH₃)₃–Cl, attacked in water by HF, with no further water molecules", "context": "The cluster is a free molecule that stands for one site of silicon after a halogen's etch, with no lattice to hold it. The etchant is met in dilute HF. Clusters and etchants are crossed systematically, so this needn't be a workable etch, and one step's rate isn't a film's etch rate.", "cluster_smiles": "[SiH3][Si:1]([SiH3])([SiH3])[Cl:2]", "etchant_smiles": "[FH:3]", "numbered_atoms": "1 is the centre, 2 leaves it, and 3 or an atom like it attacks. Protons on N, O, S and halogens are free to move, so the names are of the starting forms.", "total_charge": 0, "method": {"search": "A learned potential (OrbMol-v2), with a correction for the solvent that we fitted to DFT, searched at random for the complexes, intermediates and saddles, with protons passing directly or by way of the other molecules. It kept only paths on which the named etchant breaks the named bond, though a water may bind the centre too, and which leave the cluster's other bonds whole. So an attack by another of the molecules, on another bond or on a capping group may be faster. Most of that search ran on a quicker network that we taught to copy the potential, which then refined the lowest. All structures are closed shells, so no path by way of radicals, or of the solid's own electrons and holes, was searched.", "structures_and_vibrations": "B3LYP-D4 in PySCF, in a C-PCM continuum of water with SMD's radii (but at least 2 Å for metals), then converged the lowest candidates, followed each saddle downhill to both its ends by relaxations in short steps, and gave the vibrations, by differences of its forces. Its basis is def2-SVP on H to F, and def2-TZVP on heavier atoms without the main groups' f functions, with diffuse functions on N, chalcogens and halogens. Every structure, vibration and energy here is from DFT or beyond. ", "energies": "Final energies are single points by PySCF, in the def2-TZVPD basis with density fitting, in SMD's continuum of water at 25 °C, with SMD18's radii for Br and I and at least 2 Å for each metal. Elements past Kr have def2's scalar-relativistic core potentials, and there is no other relativity, no spin–orbit coupling and no counterpoise correction. The second continuum is C-PCM, with 1.2 times the van der Waals radii (1.32 Å for H, and at least 2.4 Å for metals) and no surface tensions. The values in a vacuum are on the same structures. There most ions with two or more negative charges don't bind their last electrons, which only the basis holds in. CCSD(T) is a composite estimate of its basis limit in a vacuum, with ωB97M-V's solvation energy added: Hartree–Fock in quadruple zeta, MP2's correlation extrapolated from triple and quadruple zeta (both by PySCF), and Psi4's DLPNO-CCSD(T) less its local MP2 in triple zeta, with its normal cut-offs, but for a tight one on pairs and looser ones on triples. The bases are jun-cc-pV(n+d)Z for H, B to F and Al to Cl, cc-pwCVnZ for the d block, and aug-cc-pwCVnZ less its highest diffuse shell for the heavier p block, with core potentials from Cu on. The d block's outer cores and the heavier p block's d shells are correlated, and other cores are frozen. On 14 small reactions of ours, the local approximation was 0.014 eV (0.6% of their mean size) from canonical CCSD(T) on average, and at most 0.04 eV (3%), and bound every complex a little too weakly.", "charges_and_bond_orders": "Charges, Wiberg's bond orders (both in intrinsic atomic orbitals) and frontier levels are ωB97M-V's in SMD. Atoms are numbered by their lines in that point's own structure, and angles are in degrees.", "free_energies": "A free energy adds to each method's energy the zero-point and thermal terms of a rigid rotor and harmonic oscillator, with Grimme's free-rotor entropy for soft modes, at 1 mol/L. Each state is the lowest arrangement that was found for it, with no symmetry number or entropy of conformers, so values are for one bond. Changes of conformer and of hydrogen bonds, the moves of protons away from an intermediate's centre or within the reactants' and products' complexes, and a metal's uptake of water are all taken to be fast.", "barriers_and_rates": "The barrier is the largest rise in free energy along the path, from the separate reactants, their complex, or any intermediate that is reached before that rise's top. B3LYP-D4, with estimated thermal terms, judges which minima off the path are so reached. But where such a minimum seemed deep enough to raise the barrier, and its way in lay within about 30 kJ/mol of that top, ωB97M-V at 25 °C settles it for all methods. Every method's barrier is along the path that is lowest by ωB97M-V, which needn't be its own lowest. Rates are Eyring's, with no tunnelling or recrossing. The continuum is that of pure water at 25 °C at every temperature, which is a rough stand-in for a hot or concentrated bath, and its own entropy is counted in the energy. Bringing molecules together costs a gas's entropy here, so a barrier from the separate reactants probably grows too fast with temperature, by roughly 15 kJ/mol in 100 K, and these rates give no reliable activation energy."}, "known_errors": "These calculations missed their check against measurements, in every method. On 31 measured rates of molecules in water, ωB97M-V's barriers are 13 kJ/mol (17%) off on average, which is over a hundredfold in rate. It orders 49 of 53 clearly different pairs of molecules' rates rightly, but its differences are about as far off as the measured ones are large. Against 19 etch rates of Si, Ge and their compounds, each taken as one site's barrier, it's 27 kJ/mol (30%) off, and orders only 16 of 21 clear pairs rightly, so it doesn't predict selectivities. Its 22 activation energies are 30 kJ/mol (51%) too low on average. No molecule tested an oxidation, fluoride's attack on Si, or any bond of Si or Ge but Si–O, and nothing tested HfO₂, ZrO₂, a low-k film or any III–V compound but AlN. In our own tests, three new searches in place of the one, with an earlier and less thorough way of following them up, moved 102 barriers by 4 kJ/mol (6%) on average, 13 of them by over 10, and by at most 26. Converging and vibrating the structures again in a triple-zeta basis on every atom moved 21 smaller cases' barriers by 1.2 kJ/mol (1.4%) on average, and by at most 4. The forces leave out the grid's response. Adding it, on a finer grid, moved 34 structures' free energies by 0.3 kJ/mol on average (0.4% of a typical barrier), and by at most 3.", "separate_reactants": {"about": "The zero of every level is the cluster alone at 1 mol/L, and the etchant together with its waters at 1 mol/L, each in the continuum.", "cluster": {"centre": "Si2", "centre's_charge": 0.22, "centre's_neighbours": [{"atoms": "Si2–Cl5", "group": "Cl, which leaves", "length_ang": 2.128, "bond_order": 0.82, "charge": -0.38, "hydrogen_bonds_accepted": 0}, {"atoms": "Si2–Si1", "group": "SiH₃", "length_ang": 2.348, "bond_order": 0.97, "charge": 0.42, "angle_from_the_leaving_atom": 107}, {"atoms": "Si2–Si3", "group": "SiH₃", "length_ang": 2.348, "bond_order": 0.97, "charge": 0.41, "angle_from_the_leaving_atom": 106}, {"atoms": "Si2–Si4", "group": "SiH₃", "length_ang": 2.348, "bond_order": 0.97, "charge": 0.42, "angle_from_the_leaving_atom": 107}], "highest_filled_eV": -9.617, "lowest_empty_eV": 0.582}, "etchant_with_its_waters": {"molecules": "HF", "highest_filled_eV": -14.328}}, "mechanism": "direct: no adduct of the new group was found to lie on the path", "lowest_path_found": [{"point": "the reactants' complex", "molecules": "Si₄H₉Cl + HF", "free_energy_at_25_C_kJ_per_mol": {"ωB97M-V": 22.9, "PBE0-D3(BJ)": 20.6, "r²SCAN-D4": 20.9, "LC-ωPBE-D3(BJ)": 23.8, "CCSD(T)": 23.9, "ωB97M-V in C-PCM": 20.7}, "energy_without_thermal_terms_by_ωB97M-V_kJ_per_mol": -5.9, "centre": "Si2", "centre's_charge": 0.2, "centre's_neighbours": [{"atoms": "Si2–Cl5", "group": "Cl, which leaves", "length_ang": 2.156, "bond_order": 0.78, "charge": -0.35, "hydrogen_bonds_accepted": 1}, {"atoms": "Si2–Si1", "group": "SiH₃", "length_ang": 2.348, "bond_order": 0.97, "charge": 0.42, "angle_from_the_leaving_atom": 106}, {"atoms": "Si2–Si3", "group": "SiH₃", "length_ang": 2.348, "bond_order": 0.97, "charge": 0.42, "angle_from_the_leaving_atom": 105}, {"atoms": "Si2–Si4", "group": "SiH₃", "length_ang": 2.348, "bond_order": 0.97, "charge": 0.43, "angle_from_the_leaving_atom": 105}]}, {"point": "saddle 1", "what": "Between the two ends of its descents, Si2–F6 forms, Si2–Cl5 breaks and H16 moves from F6 to Cl5.", "unstable_mode_per_cm": "231i", "that_mode_mostly_changes": ["Si2–F6", "Cl5–H16", "Si2–Cl5"], "free_energy_at_25_C_kJ_per_mol": {"ωB97M-V": 152.4, "PBE0-D3(BJ)": 156.4, "r²SCAN-D4": 147.0, "LC-ωPBE-D3(BJ)": 166.7, "CCSD(T)": 167.5, "ωB97M-V in C-PCM": 151.8}, "energy_without_thermal_terms_by_ωB97M-V_kJ_per_mol": 120.3, "centre": "Si2", "centre's_charge": 0.33, "centre's_neighbours": [{"atoms": "Si2–Cl5", "group": "Cl, which leaves", "length_ang": 2.698, "bond_order": 0.32, "charge": -0.53, "hydrogen_bonds_accepted": 1}, {"atoms": "Si2–Si1", "group": "SiH₃", "length_ang": 2.344, "bond_order": 0.98, "charge": 0.45, "angle_from_the_leaving_atom": 84}, {"atoms": "Si2–Si3", "group": "SiH₃", "length_ang": 2.359, "bond_order": 0.96, "charge": 0.42, "angle_from_the_leaving_atom": 145}, {"atoms": "Si2–Si4", "group": "SiH₃", "length_ang": 2.345, "bond_order": 0.98, "charge": 0.45, "angle_from_the_leaving_atom": 83}, {"atoms": "Si2–F6", "group": "FH", "length_ang": 2.237, "bond_order": 0.21, "charge": -0.46, "hydrogen_bonds_accepted": 0, "angle_from_the_leaving_atom": 65}], "other_changing_bonds": [{"atoms": "Cl5–H16", "length_ang": 1.789, "bond_order": 0.26}, {"atoms": "F6–H16", "length_ang": 1.007, "bond_order": 0.56}], "other_imaginary_modes_counted_as_real_per_cm": ["18i"]}, {"point": "the products' complex", "molecules": "Si₄H₉F + HCl", "free_energy_at_25_C_kJ_per_mol": {"ωB97M-V": 10.6, "PBE0-D3(BJ)": 16.3, "r²SCAN-D4": 7.4, "LC-ωPBE-D3(BJ)": 13.6, "CCSD(T)": 13.1, "ωB97M-V in C-PCM": 9.5}, "energy_without_thermal_terms_by_ωB97M-V_kJ_per_mol": -12.7, "centre": "Si2", "centre's_charge": 0.52, "centre's_neighbours": [{"atoms": "Si2–Cl5", "group": "ClH, which leaves", "length_ang": 4.434, "bond_order": 0, "charge": -0.27, "hydrogen_bonds_accepted": 0}, {"atoms": "Si2–Si1", "group": "SiH₃", "length_ang": 2.353, "bond_order": 0.97, "charge": 0.39}, {"atoms": "Si2–Si3", "group": "SiH₃", "length_ang": 2.352, "bond_order": 0.97, "charge": 0.4}, {"atoms": "Si2–Si4", "group": "SiH₃", "length_ang": 2.353, "bond_order": 0.97, "charge": 0.39}, {"atoms": "Si2–F6", "group": "F", "length_ang": 1.671, "bond_order": 0.57, "charge": -0.57, "hydrogen_bonds_accepted": 1}]}], "barrier": {"at_25_C_kJ_per_mol": {"ωB97M-V": 152.4, "PBE0-D3(BJ)": 156.4, "r²SCAN-D4": 147.0, "LC-ωPBE-D3(BJ)": 166.7, "CCSD(T)": 167.5, "ωB97M-V in C-PCM": 151.8}, "range_over_the_methods_kJ_per_mol": 20.5, "that_range_as_percent_of_ωB97M-V's_barrier": 13, "by_ωB97M-V_it_runs": "from the separate reactants to saddle 1", "its_parts_by_ωB97M-V_kJ_per_mol": {"energy_in_a_vacuum": 109.3, "the_continuum": 11.0, "zero_point_energy": 2.1, "thermal_enthalpy": -2.1, "minus_T_times_entropy": 32.1}, "the_same_rise_by_the_structures'_B3LYP-D4_kJ_per_mol": 154.6}, "rates": [{"celsius": 25, "barrier_by_ωB97M-V_kJ_per_mol": 152.4, "log10_of_the_rate_per_second_with_1_mol_per_L_of_etchant": {"ωB97M-V": -13.9, "PBE0-D3(BJ)": -14.6, "r²SCAN-D4": -13.0, "LC-ωPBE-D3(BJ)": -16.4, "CCSD(T)": -16.6, "ωB97M-V in C-PCM": -13.8}, "log10_of_the_dilute_rate_constant_from_the_separate_reactants_by_ωB97M-V_L_per_mol_s": -13.9}, {"celsius": 80, "barrier_by_ωB97M-V_kJ_per_mol": 158.3, "log10_of_the_rate_per_second_with_1_mol_per_L_of_etchant": {"ωB97M-V": -10.6, "PBE0-D3(BJ)": -11.1, "r²SCAN-D4": -9.7, "LC-ωPBE-D3(BJ)": -12.7, "CCSD(T)": -12.8, "ωB97M-V in C-PCM": -10.5}}], "net_reaction": {"about": "That bond's reaction with the neutral reagent, between separate molecules in the continuum with no explicit water, each at 1 mol/L but for water, which is pure. Against eight measured equilibria, ωB97M-V's net reactions are 28 kJ/mol (109%) too favourable for the four in which HF replaces a borate's OH, and 6 (47%) off on average for the rest. Against the NBS tables (Wagman et al., J. Phys. Chem. Ref. Data 11, Suppl. 2, 1982), ωB97M-V in SMD hydrates a lone HF 14 kJ/mol (43%) too weakly, and a water 4 kJ/mol (16%) too strongly, which by itself makes the side with HF too high.", "smiles": "F + [SiH3][Si]([SiH3])([SiH3])Cl >> Cl + F[Si]([SiH3])([SiH3])[SiH3]", "free_energy_at_25_C_kJ_per_mol": {"ωB97M-V": -9.4, "PBE0-D3(BJ)": -1.6, "r²SCAN-D4": -11.5, "LC-ωPBE-D3(BJ)": -6.6, "CCSD(T)": -6.7, "ωB97M-V in C-PCM": -12.8}, "energy_without_thermal_terms_by_ωB97M-V_kJ_per_mol": -3.2}, "starts_in_the_search": 16701, "series": ["Si–Cl, with H or SiH₃ on the centre, in which what changes is the number of SiH₃ groups on the centre", "Si(SiH₃)₃–Cl with each etchant"], "structures_ang": {"the separate cluster": ["Si 0.657 1.879 1.065", "Si -0.379 0.236 -0.254", "Si 1.070 -0.647 -1.876", "Si -1.388 -1.443 1.040", "Cl -1.948 1.209 -1.313", "H -0.328 2.460 2.014", "H 1.196 2.957 0.197", "H 1.770 1.257 1.828", "H 1.616 0.451 -2.715", "H 2.188 -1.349 -1.195", "H 0.336 -1.608 -2.739", "H -2.103 -2.399 0.157", "H -0.334 -2.166 1.799", "H -2.352 -0.836 1.992"], "the reactants' complex": ["Si -1.701 1.299 -0.435", "Si 0.281 0.150 0.078", "Si 0.310 -2.059 -0.719", "Si 2.222 1.359 -0.455", "Cl 0.309 -0.020 2.227", "F -2.355 -1.539 2.740", "H -2.865 0.524 0.065", "H -1.680 2.637 0.207", "H -1.795 1.450 -1.910", "H 0.272 -2.031 -2.204", "H 1.550 -2.735 -0.261", "H -0.876 -2.785 -0.199", "H 2.288 1.522 -1.929", "H 2.169 2.693 0.196", "H 3.416 0.617 0.023", "H -1.545 -1.082 2.576"], "saddle 1": ["Si -1.276 1.321 1.447", "Si 0.032 -0.040 0.057", "Si 1.294 1.237 -1.473", "Si -0.866 -1.952 -0.961", "Cl 0.162 -1.633 2.230", "F 2.083 -0.353 0.895", "H -2.410 0.545 2.001", "H -0.406 1.834 2.533", "H -1.778 2.459 0.631", "H 0.311 1.805 -2.435", "H 2.265 0.385 -2.202", "H 2.007 2.341 -0.783", "H -1.279 -1.582 -2.340", "H 0.200 -2.981 -1.022", "H -2.030 -2.443 -0.188", "H 1.692 -0.943 1.611"], "the products' complex": ["Si 0.202 -0.214 -2.227", "Si -0.182 0.153 0.065", "Si -2.475 0.316 0.565", "Si 0.903 -1.448 1.404", "Cl 3.481 2.628 0.420", "F 0.503 1.633 0.434", "H -0.444 0.850 -3.038", "H 1.660 -0.229 -2.508", "H -0.384 -1.532 -2.585", "H -2.673 0.614 2.007", "H -3.110 1.384 -0.250", "H -3.101 -0.992 0.240", "H 0.680 -1.160 2.844", "H 0.336 -2.781 1.074", "H 2.362 -1.449 1.124", "H 2.243 2.227 0.432"]}, "run_times": ["search by a learned potential (OrbMol-v2) plus a model of solvation, 3 runs (14 to 16 atoms): 19 to 1,008 s each on 16 vCPUs (AMD EPYC).", "convergence of saddles, with the descents to their ends, by B3LYP-D4 in C-PCM water, in PySCF (16 atoms): 300 s on 8 vCPUs (AMD EPYC).", "relaxation of the lowest candidates by B3LYP-D4 in C-PCM water, in PySCF, 2 runs (16 atoms): 200 to 282 s each on 8 vCPUs (AMD EPYC, Intel Xeon).", "vibrations by B3LYP-D4 in C-PCM water, in PySCF, 5 runs (14 to 16 atoms): 146 to 241 s each on 16 vCPUs (AMD EPYC, Intel Xeon).", "relaxation of the lowest candidates by B3LYP-D4 in C-PCM water, in PySCF, 4 runs (2 to 14 atoms): 12 to 28 s each on 4 vCPUs (AMD EPYC).", "search by a learned potential (OrbMol-v2) plus a model of solvation, 2 runs (2 atoms): 9 to 11 s each on 4 vCPUs (AMD EPYC).", "vibrations by B3LYP-D4 in C-PCM water, in PySCF, 2 runs (2 atoms): 7 s each on 4 vCPUs (AMD EPYC).", "def2-TZVPD single points in PySCF, in four functionals in SMD water, and in ωB97M-V also in C-PCM and a vacuum, 7 runs (2 to 16 atoms): 9 to 214 s each on 4 vCPUs (AMD EPYC)."]}